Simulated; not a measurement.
{"formula": "Sc2Au3In", "space_group": "P-3m1", "property": "Mössbauer parameters", "of": {"nucleus": "197Au"}, "method": {"name": "r²SCAN", "program": "dft", "known_error": "Those of linear gold(I) were 11 to 38% too small, and those of square-planar gold(III) up to 1.9 mm/s off, most of all where the measured one is near zero."}, "notes": ["Spin–orbit coupling is left out, which can move the gradients at and beside Au and In. In our tests it moved some heavy elements' by next to nothing, and Bi's in Bi₂Se₃ by over half.", "The line was fitted to shifts from −1.47 to +2.45 mm/s, so one outside that range may be further off."], "caution": "Some of these results are doubtful; see the notes after them.", "values": {"sites": {"Au1": {"isomer_shift_mm_per_s": null, "quadrupole_splitting_mm_per_s": null}, "Au2": {"isomer_shift_mm_per_s": null, "quadrupole_splitting_mm_per_s": -0.13, "Vzz_1e21_V_per_m2": -1.23, "asymmetry": 0, "Vzz_axis": "along c (along its bonds to In and Sc)"}, "Au3": {"isomer_shift_mm_per_s": null, "quadrupole_splitting_mm_per_s": 0.91, "Vzz_1e21_V_per_m2": 8.61, "asymmetry": 0, "Vzz_axis": "along c (towards a neighbouring Sc)"}}}, "structure": {"cell": {"a": 4.764, "c": 11.807}, "sites": [["Sc", "1a", 0, 0, 0], ["Sc", "1b", 0, 0, 0.5], ["Sc", "2d", "1/3", "2/3", 0.1781], ["Au", "2c", 0, 0, 0.2381], ["Au", "2d", "1/3", "2/3", 0.4223], ["Au", "2d", "1/3", "2/3", 0.9387], ["In", "2d", "1/3", "2/3", 0.6698]], "relaxed_in": "r²SCAN", "starting_structure": "a calculated one from the Alexandria database"}, "ground_state": {"method": "r²SCAN", "program": "dft", "energy_above_hull_meV_per_atom": 53, "magnetic_order": "none"}, "notes_on_the_results": {"notes": ["The parameters are for atoms at rest. Velocities are for the γ ray of 77.3 keV. The splitting has the sign of eQVzz, for the ground level's tabulated quadrupole moment Q of +547 mb (Stone, IAEA, INDC(NDS)-0833, 2021). A site's number counts its element's sites in the structure's order.", "At Au1 the isomer shift comes out as +5.74 mm/s.", "At Au1 the calculation gives a quadrupole splitting of −0.01 mm/s, from Vzz = −0.094 along c (towards a neighbouring Sc) and η = 0 (a coarser mesh of k-points changes it by 0.03 mm/s), with Vzz in 10²¹ V/m². The mesh changes the quadrupole splitting by more than its size, so it isn't given as a value.", "At Au2 the isomer shift comes out as +4.44 mm/s.", "At Au2, a coarser mesh of k-points changes the quadrupole splitting by 0.01 mm/s.", "At Au3 the isomer shift comes out as +5.24 mm/s.", "At Au3, a coarser mesh of k-points changes the quadrupole splitting by 0.05 mm/s.", "By Löwdin's projections in the DFT code, Au1's d orbitals hold 9.61 electrons, and dxy + dx²−y² − (dxz + dyz)/2 − dz² is −0.01, with z along the axis of Vzz; Au2's d orbitals hold 9.64 electrons, and dxy + dx²−y² − (dxz + dyz)/2 − dz² is 0.00, with z along the axis of Vzz; Au3's d orbitals hold 9.61 electrons, and dxy + dx²−y² − (dxz + dyz)/2 − dz² is +0.01, with z along the axis of Vzz. These counts move charge from anions to cations, so they compare only between sites with like neighbours, and to about 0.03 electron. A positive imbalance makes Vzz more positive, but uneven p orbitals, which aren't counted, often outweigh it.", "The isomer shift is against a source in Pt, from the density at the nucleus by a straight line that is fitted to the measured shifts of 12 sites. It misses those by nearly a fifth of their range, so the shift isn't given as a value."]}, "run_times": {"this_property": ["r²SCAN single point with electric field gradients (12 atoms, 882 k-points): 50 s on 4 vCPUs (Intel Xeon).", "r²SCAN single point with electric field gradients on a coarser k-mesh as a check (12 atoms, 540 k-points): 31 s on 4 vCPUs (Intel Xeon).", "r²SCAN single point (12 atoms, 540 k-points): 13 s on 16 vCPUs (AMD EPYC).", "Together these used 8.9 vCPU-minutes."]}}